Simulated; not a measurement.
{"formula": "Li2Si2O5", "space_group": "Pbcn", "property": "refractive index and optical absorption", "method": {"name": "r²SCAN by independent particles, moved to HSE06's gap, without excitons, local fields, phonons or spin–orbit coupling", "program": "dft", "known_error": "In our tests on 54 crystals with direct gaps over 1.2 eV, it missed the refractive index measured below the gap by 3% on average, while Abbe numbers were about a quarter too high, and absorption near the edge was often only half the measured."}, "notes": ["The onsets share the error of HSE06's gap. In our tests on 19 crystals other than halides to which it gave over 6 eV, HSE06 missed the measured gap, mostly an edge of absorption, by 0.65 eV on average, and was usually too narrow.", "The remaining notes are on the crystal's structure and ground state.", "The gap in r²SCAN is typically 20 to 30% too narrow, by our tests."], "structure": {"cell": {"a": 5.66, "b": 4.789, "c": 14.639}, "sites": [["Li", "8d", 0.0983, 0.192, 0.0509], ["Si", "8d", 0.0937, 0.3072, 0.8519], ["O", "4c", 0, 0.7568, 0.25], ["O", "8d", 0.0763, 0.2111, 0.5681], ["O", "8d", 0.1495, 0.3561, 0.3614]], "relaxed_in": "r²SCAN", "starting_structure": "a measured one from the Crystallography Open Database"}, "values": {"refractive_index_at_long_wavelengths": 1.54, "electronic_permittivity": 2.39, "refractive_index_at_589_nm": 1.55, "refractive_index_at_589_nm_by_polarisation": {"along a": 1.55, "along b": 1.55, "along c": 1.56}, "birefringence_at_long_wavelengths": 0.012, "birefringence_at_589_nm": 0.013, "abbe_number": 82, "onset_of_direct_absorption_at_1_per_μm_eV": 7.54, "onset_above_band_gap_eV": 0.27, "onset_of_direct_absorption_at_10_per_μm_eV": 9.03, "direct_absorption_at_589_nm_per_μm": 0, "efficiency_of_an_ideal_solar_cell_0.5_μm_thick_by_direct_absorption_percent": 0.0}, "measured": ["Measured on Li2Si2O5 (amorphous): refractive index 1.532 (at 589 nm, glass).", "Measured on Li2Si2O5 (phase not stated): refractive index 1.553 (polycrystal, average index, glass crystallized 10 h at 600-800 C).", "Measured on Li2Si2O5 (phase not stated): refractive index 1.55 (approximate).", "Measured on Li2Si2O5 (phase not stated): refractive index 1.55."], "ground_state": {"method": "r²SCAN", "program": "dft", "energy_above_hull_meV_per_atom": 2, "magnetic_order": "none"}, "notes_on_the_results": {"notes": ["Every transition is moved up by 1.16 eV, which makes the least direct gap 7.41 eV, as in HSE06. The band gap in HSE06 is 7.27 eV, and without phonons nothing is absorbed between the two.", "The transition across r²SCAN's least direct gap, at Γ, is weak: its Kane energy 2|p|²/m is 0.56 eV, as a mean over polarisations (0.85 along a, 0.00 along b and 0.85 along c). That is summed over the 2 transitions within about 0.03 eV of the lowest. The first transition at that point whose mean Kane energy is 1 eV or more lies 0.12 eV higher.", "Some polarisation reaches 1 per μm at 7.53 eV, and at 7.61 eV all of them do, a spread of 0.08 eV. By axis, it is first reached at 7.61 eV along a, 7.53 eV along b and 7.59 eV along c.", "Up to 14 eV, the mean ε₂, smoothed, has a peak of 3.0 at 11.4 eV."]}, "run_times": {"this_property": ["HSE06 single point with band energies (36 atoms, 18 k-points, bands at 8 k-points): 58 s on 16 vCPUs (AMD EPYC).", "r²SCAN single point with independent-particle optics, 2 runs (36 atoms, 50 k-points): 39 s (1 k-point for the optics, 66 empty bands) and 12 min (99 empty bands) on 4 vCPUs (AMD EPYC).", "Together these used 68 vCPU-minutes."]}}